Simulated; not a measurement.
{"formula": "KTlPaI6", "space_group": "P-31c", "property": "relaxed structure and formation energy", "method": {"name": "r²SCAN+rVV10", "program": "dft", "known_error": "On compounds of Pa to Cm in our tests, with or without rVV10, it missed over 50 measured formation enthalpies by 0.07 to 0.08 eV per atom and 147 volumes by 2.2% on average. Its competing phases and elements may have used any of our builds. Put on one zero, their energies agreed within 0.13 meV per atom in nine of ten, but about one magnetic run in fifty ended in another state."}, "notes": ["A learned potential took the relaxation's first steps, and DFT finished it. No distortion of lower symmetry was looked for, except any that an order of spins or orbitals brings, so the crystal may be unstable against one.", "The values with spin–orbit coupling rest on a further run, with no atom moved and the spins started along c. All the others leave it out. With Pa to Cm we haven't tested the coupling's effect on the formation energy against measurement, and it can differ much between functionals and between programs.", "The hull is built from a list of measured and predicted phases of these elements, in the same method. Most of those were relaxed by a learned potential and then loosely by DFT, which in a few left the potential's cell as it was.", "In our tests the cohesive energies of Th to Cm missed by up to 1 eV per atom.", "Without spin–orbit coupling, which lowers free atoms of Tl, Pb, Bi and Po, the cohesive energy is too high.", "Our list of phases has no other structure of this formula, so none was compared.", "Few compounds of Pa have been made, so a missing competing phase is likelier than usual.", "A partly filled 5f shell has several states in r²SCAN, and a calculation can end in one that is up to 0.1 eV per atom above the lowest, with another gap and another ranking of the magnetic orders.", "The moments on protactinium are the spins alone, without the orbital moment, which opposes the spin and is usually as large or larger. The real moments on protactinium, and their order, may be quite different, or they may vanish.", "Protactinium has no stable isotope, so this crystal is radioactive.", "With spin–orbit coupling a gap in r²SCAN+rVV10 is usually too narrow, so it needn't be nearer the real one than the gap without.", "r²SCAN+rVV10 can choose the wrong magnetic order, or give one to a crystal that really has none."], "caution": "Some of these results are doubtful; see the notes after them.", "structure": {"cell": {"a": 8.405, "c": 13.923}, "sites": [["K", "2c", "1/3", "2/3", 0.25], ["Tl", "2b", 0, 0, 0], ["Pa", "2d", "2/3", "1/3", 0.25], ["I", "12i", 0.0386, 0.3738, 0.623]], "relaxed_in": "r²SCAN+rVV10", "before_relaxation": {"source": "a calculated one from the Alexandria database", "space_group": "P-31c", "cell": {"a": 8.579, "c": 14.472}, "sites": [["K", "2c", "1/3", "2/3", 0.25], ["Tl", "2b", 0, 0, 0], ["Pa", "2d", "2/3", "1/3", 0.25], ["I", "12i", 0.0455, 0.3769, 0.6274]]}}, "values": {"formation_energy_eV_per_atom": -1.157, "energy_above_hull_meV_per_atom": 54, "cohesive_energy_eV_per_atom": 3.25, "band_gap_eV": 1.15, "gap_is_direct": true, "least_direct_gap_eV": 1.15, "density_g_per_cm3": 4.82, "volume_Å3_per_atom": 47.32, "magnetic_order": "antiferromagnetic", "kind_of_order_is_decided_in_this_method": false, "net_moment_μB_per_formula_unit": 0.0, "formation_energy_with_spin_orbit_eV_per_atom": -1.127, "band_gap_with_spin_orbit_eV": 0.88, "dimensions_of_bonding": 3, "is_polar": false, "nearest_neighbours_Å": {"Pa–I": 3.04, "Tl–I": 3.45, "K–I": 3.46}, "neighbours": {"K": "6 I at 3.46 Å [KI₆ octahedron, angles 77 to 96°]", "Tl": "6 I at 3.45 Å [TlI₆ octahedron, angles 83 to 97°]", "Pa": "6 I at 3.04 Å [PaI₆ octahedron]", "I": "1 Pa at 3.04 Å, 1 Tl at 3.45 Å and 1 K at 3.46 Å"}, "lowest_mixture_of_other_formulas": [{"formula": "K2PaI6", "space_group": "P2_1/c", "share_of_atoms": 0.5, "formation_energy_eV_per_atom": -1.429, "structure_is_from": "Alexandria"}, {"formula": "Tl2PaI6", "space_group": "P2_1/c", "share_of_atoms": 0.5, "formation_energy_eV_per_atom": -0.993, "structure_is_from": "Alexandria"}], "energy_above_that_mixture_meV_per_atom": 54}, "notes_on_the_results": {"notes": ["Through its 6 I, Tl shares corners with 6 Pa. Through its 6 I, Pa shares corners with 6 Tl. That count leaves out K.", "The formation energy is relative to bcc K, hcp Tl, tetragonal Pa and solid I₂.", "The magnetic order is undecided, since the lowest states are too close to rank with confidence. The spins lie 8.4 Å or more apart and hardly couple, so they would be paramagnetic at all but the lowest temperatures.", "The band gap is direct, at a point near k = (0.63, −0.32, 0.15). The valence bands are as high at Γ, to within 0.01 eV. r²SCAN puts the filled 5f levels of protactinium too high and the empty ones too low, so the real gap may be much wider than r²SCAN's, as it was by 1.5 to 2 eV in our tests of three dioxides. Here k is in the reciprocal axes of the conventional cell.", "Its band edges weren't searched for again with spin–orbit coupling, so its gap with that may be too wide."]}, "run_times": {"relaxation_and_ground_state": ["The learned potential PET-MAD, first guess at the structure, which DFT may not use (18 atoms): 9 s on 4 vCPUs (Intel Xeon).", "r²SCAN+rVV10 single point, 4 runs (18 atoms): from 9 s (18 k-points, light settings) to 19 s (18 k-points, spin-polarised, light settings) on 4 vCPUs (AMD EPYC), summing to 61 s.", "r²SCAN+rVV10 single point, 5 runs (spin-polarised, light settings): from 7 s (18 atoms, 32 k-points) to 23 s (36 atoms, 16 k-points) on 16 vCPUs (AMD EPYC), summing to 84 s.", "r²SCAN+rVV10 relaxation, 3 runs (18 atoms, spin-polarised): from 15 s (12 k-points, 6 steps) to 44 s (48 k-points, 2 steps) on 16 vCPUs, summing to 77 s.", "r²SCAN+rVV10 single point with band energies, 4 runs (18 atoms, spin-polarised): from 17 s (12 k-points, bands at 8 k-points) to 53 s (48 k-points, bands at 42 k-points) on 16 vCPUs, summing to 2.5 min.", "r²SCAN+rVV10+SOC single point with band energies (18 atoms, 12 k-points, bands at 8 k-points): 52 s on 16 vCPUs (Intel Xeon).", "Together these used 1.7 vCPU-hours."]}}